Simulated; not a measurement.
{"formula": "LaVO4", "space_group": "P2_1/c", "property": "the electronic and static permittivities, Born charges and optical vibrations at Γ", "method": {"name": "the dielectric response, starting from the crystal as relaxed in HSE06", "program": "our DFT code", "run_in": "HSE06", "by_quantity": ["birefringence: HSE06, of the electrons alone, at long wavelengths; in size", "refractive index: HSE06, of the electrons alone, at long wavelengths"], "in_general": "Perturbation theory gives the electronic permittivity and, except in most magnets, the Born charges. Where it can't take the ground state's functional, another stands in. Harmonic vibrations give the ions' part. Against measurements, r²SCAN's electronic permittivity was typically 5% off (HSE06's 2%), at worst 31% high or 66% low, and the top frequency 3%. Across 120 crystals, r²SCAN's static permittivity was typically 4% off below 20, and 21% above. Our DFT code gives the electrons' response and force constants. A repeat uses VASP. Our own scripts take slopes where runs give only forces or Berry phases, impose symmetry and sum rules, find the modes, and apply Gonze and Lee's formulas.", "caveats": ["Our DFT code calculated the response to a field and the vibrations at Γ by perturbation theory in HSE06, for the relaxed crystal. The force constants come from a coarser k-mesh than usual, and are corrected by the change that r²SCAN shows between the two. The field's k-mesh was a little too coarse. So the response is corrected by two thirds of the change that r²SCAN shows from that mesh to a converged one, since HSE06's electronic permittivity changed by about that share in our tests.", "Those differ slightly, which adds to the error of any difference between the runs, and can by itself fail a check."]}, "structure": {"cell": {"a": 6.711, "b": 7.284, "c": 8.393, "beta": 125.55}, "sites": [["La", "4e", 0.1803, 0.1549, 0.2798], ["V", "4e", 0.3119, 0.6633, 0.1986], ["O", "4e", 0.1129, 0.6578, 0.6143], ["O", "4e", 0.1784, 0.0018, 0.752], ["O", "4e", 0.3445, 0.6028, 0.0214], ["O", "4e", 0.3954, 0.2176, 0.1191]], "relaxed_in": "HSE06", "starting_structure": "a measured one from the Crystallography Open Database"}, "values": {"electronic_permittivity": 3.93, "static_permittivity": 15.5, "refractive_index": 1.981, "birefringence": 0.134, "lowest_optical_vibration_at_Γ_in_cm⁻¹": 70, "highest_vibration_at_Γ_without_the_longitudinal_shift_in_cm⁻¹": 920, "highest_vibration_at_Γ_with_the_longitudinal_shift_in_cm⁻¹": 967}, "notes_on_the_results": {"notes": ["Our DFT code calculated the response to a field and the vibrations at Γ by perturbation theory in HSE06, for the relaxed crystal. The force constants come from a coarser k-mesh than usual, and are corrected by the change that r²SCAN shows between the two. The field's k-mesh was a little too coarse. So the response is corrected by two thirds of the change that r²SCAN shows from that mesh to a converged one, since HSE06's electronic permittivity changed by about that share in our tests. Uncorrected, its mean is 3.90.", "Electronic permittivity ε∞, with the ions held: 3.79 along b, and from 3.72 to 4.26 in the plane of a and c, with a mean of 3.93. Well below the gap and above the vibrations, the mean gives a refractive index of 1.981, and the birefringence is 0.134.", "Born charges in e, as means over directions: La +4.53 (principal values +4.18, +4.42 and +5.00), V +3.92 (principal values +3.41, +3.61 and +4.73), O1 −2.16 (principal values −3.65, −1.69 and −1.15), O2 −2.17 (principal values −3.80, −1.84 and −0.87), O3 −2.04 (principal values −3.70, −1.42 and −0.99), O4 −2.08 (principal values −3.63, −1.79 and −0.80).", "Static permittivity, with the ions free and the cell held: 13.7 along b, and from 13.6 to 19.3 in the plane of a and c, with a mean of 15.5. Of the 11.6 that the ions add to the mean, 2.88 comes from the vibration at 163 cm⁻¹ (kinetic energy 44% La, 42% O and 14% V), 1.68 from that at 154 cm⁻¹ (57% O, 29% La and 14% V) and 1.44 from that at 167 cm⁻¹ (39% O, 32% V and 29% La). The lowest vibration that adds 0.1 or more is at 80 cm⁻¹ (80% La and 12% O), and adds 0.21. The polar vibrations' mean frequency, weighted by what each adds and taken over inverse squares, is 149 cm⁻¹.", "Optical vibrations at Γ, without the longitudinal shift, run from 70 to 920 cm⁻¹, and number 69. The lowest one's kinetic energy is 74% La and 21% O, and the highest one's 84% O and 16% V. With the field that a long polar wave brings, the highest frequency in any direction is 967 cm⁻¹, and that vibration's kinetic energy is 67% O and 33% V."]}, "run_times": {"this_calculation": ["Our DFT code, HSE06 DFPT Γ-point phonons with their ground state (24 atoms, 12 k-points): 8.5 min on 16 vCPUs (AMD EPYC).", "Our DFT code, r²SCAN DFPT Γ-point phonons with their ground state, 2 runs (24 atoms): 29 s (12 k-points) and 49 s (36 k-points) on 16 vCPUs (AMD EPYC).", "Our DFT code, HSE06 single point (24 atoms, 8 k-points): 21 s on 16 vCPUs (AMD EPYC).", "Our DFT code, HSE06 DFPT permittivity and Born charges with their ground state (24 atoms, 8 k-points): 10 min on 16 vCPUs (AMD EPYC).", "Our DFT code, r²SCAN DFPT permittivity and Born charges with their ground state (24 atoms, 8 k-points): 58 s on 16 vCPUs (AMD EPYC).", "Our DFT code, r²SCAN DFPT permittivity and Born charges with their ground state (24 atoms, 36 k-points, 36-point k-mesh for the density and further k-points of its own for the field's response): 16 s on 16 vCPUs (AMD EPYC).", "Together these used 5.8 vCPU-hours."]}}